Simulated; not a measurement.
{"series": "Core levels of the products of the adsorption of the hydrogen halides on fluorinated monoclinic HfO₂(001), with 7.6 bridging F per nm²", "what_changes": "the halogen", "about": "These values are gathered from the members' own records, and the series may have further members that aren't given here. A pair of members is compared in the methods that have both. The methods disagree on it if two put it in opposite orders, each by more than any stated margin, and it's otherwise too close to tell if one is within that margin. Signs are counted likewise. A percentage is null where the mean size is within the margin. Agreement between methods doesn't show that they're right.", "quantities": [{"quantity": "shift of the named atom's line from the free molecule's, in eV", "methods_and_checks": ["Plane-wave PAW DFT in VASP 6.6.1, as the difference of total energies with and without a core hole, corrected on a surface for the hole's periodic images. Each functional takes the same structure, which r²SCAN+rVV10 in our DFT code relaxed, mostly from a learned potential's proposal. Each element's binding energies are tied to one measured line, so the functionals' agreement on their size shows little, and it's their changes between members that test them. The runs have a frozen core, and on our test molecules r²SCAN's 2p shifts of Al, Si, P and S were on average 6 to 7% larger than all-electron PySCF's, by up to 0.6 eV, and some metals' were off by as large a share or more. A small shift whose initial- and final-state parts nearly cancel can be off by a larger one. A member with unlike atoms of an element gives the sort that its note names. Unless the quantity names an element, that atom can be of another element from one member to the next, as the one that binds comes first. Outside metals each face has its own zero, its vacuum level, so a change of binding energy between faces includes that of their potentials, and spectra wouldn't show it as it stands. Members can differ in their site and coverage, and their own records have the known errors."], "members": [{"member": "HF", "note": "1s of F, bonded to Hf of the surface; counted from free HF's F bonded to H; its sort is unchecked against measurements", "r²SCAN": -4.46, "HSE06": -4.5, "PBEsol": -4.44}, {"member": "HCl", "note": "2p3/2 of Cl, bonded to Hf of the surface; counted from free HCl's Cl bonded to H; its sort is unchecked against measurements", "r²SCAN": -3.72, "HSE06": -3.69, "PBEsol": -3.68}, {"member": "HBr", "note": "3d5/2 of Br, bonded to Hf of the surface; counted from free HBr's Br bonded to H; its sort is unchecked against measurements", "r²SCAN": -3.46, "HSE06": -3.42, "PBEsol": -3.4}], "agreement": {"margin": 0.1, "all methods": {"on_each_member's_sign": {"agree": 3, "disagree": 0}, "on_each_pair's_order": {"agree": 3, "disagree": 0}}, "HSE06 against r²SCAN": {"on_each_member's_sign": {"agree": 3, "disagree": 0}, "on_each_pair's_order": {"agree": 3, "disagree": 0}, "mean_difference": 0.01, "mean_absolute_difference_as_percent_of_the_mean_size": 0.9, "mean_absolute_difference_in_changes_between_members_as_percent_of_their_mean_size": 8.0}, "PBEsol against r²SCAN": {"on_each_member's_sign": {"agree": 3, "disagree": 0}, "on_each_pair's_order": {"agree": 3, "disagree": 0}, "mean_difference": 0.04, "mean_absolute_difference_as_percent_of_the_mean_size": 1.0, "mean_absolute_difference_in_changes_between_members_as_percent_of_their_mean_size": 4.0}}}, {"quantity": "shift from the substrate's own line, of a surface atom that the species has changed, in eV", "methods_and_checks": ["Plane-wave PAW DFT in VASP 6.6.1, as the difference of total energies with and without a core hole, corrected on a surface for the hole's periodic images. Each functional takes the same structure, which r²SCAN+rVV10 in our DFT code relaxed, mostly from a learned potential's proposal. Each element's binding energies are tied to one measured line, so the functionals' agreement on their size shows little, and it's their changes between members that test them. The runs have a frozen core, and on our test molecules r²SCAN's 2p shifts of Al, Si, P and S were on average 6 to 7% larger than all-electron PySCF's, by up to 0.6 eV, and some metals' were off by as large a share or more. A small shift whose initial- and final-state parts nearly cancel can be off by a larger one. A member with unlike atoms of an element gives the sort that its note names. Unless the quantity names an element, that atom can be of another element from one member to the next, as the one that binds comes first. Outside metals each face has its own zero, its vacuum level, so a change of binding energy between faces includes that of their potentials, and spectra wouldn't show it as it stands. Members can differ in their site and coverage, and their own records have the known errors."], "members": [{"member": "HF", "note": "4f7/2 of surface Hf bonded to 4 O and 2 F, and to F of the species; its sort is unchecked against measurements", "r²SCAN": 0.5, "HSE06": 0.53, "PBEsol": 0.47}, {"member": "HCl", "note": "4f7/2 of surface Hf bonded to 4 O and 2 F, and to Cl of the species; its sort is unchecked against measurements", "r²SCAN": 0.49, "HSE06": 0.52, "PBEsol": 0.46}, {"member": "HBr", "note": "4f7/2 of surface Hf bonded to 4 O and 2 F, and to Br of the species; its sort is unchecked against measurements", "r²SCAN": 0.46, "HSE06": 0.48, "PBEsol": 0.43}], "agreement": {"margin": 0.1, "all methods": {"on_each_member's_sign": {"agree": 3, "disagree": 0}, "on_each_pair's_order": {"agree": 0, "disagree": 0, "too_close_to_tell": 3}}, "HSE06 against r²SCAN": {"on_each_member's_sign": {"agree": 3, "disagree": 0}, "on_each_pair's_order": {"agree": 0, "disagree": 0, "too_close_to_tell": 3}, "mean_difference": 0.0267, "mean_absolute_difference_as_percent_of_the_mean_size": 5.5, "mean_absolute_difference_in_changes_between_members_as_percent_of_their_mean_size": null}, "PBEsol against r²SCAN": {"on_each_member's_sign": {"agree": 3, "disagree": 0}, "on_each_pair's_order": {"agree": 0, "disagree": 0, "too_close_to_tell": 3}, "mean_difference": -0.03, "mean_absolute_difference_as_percent_of_the_mean_size": 6.2, "mean_absolute_difference_in_changes_between_members_as_percent_of_their_mean_size": null}}}]}